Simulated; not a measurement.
{"material": "amorphous SiO₂/largely crystalline HfO₂ with an oxide layer of 75% Al and 25% Ca", "family": "dipole layers between amorphous silica and largely crystalline hafnia", "design": {"dopant": "Ca", "codopant": "Al", "share": 75}, "added_cations_1e14_per_cm2": {"Al": 5.44, "Ca": 1.81}, "method": "Learned potentials made this structure. NEP89 quenched the two films, and PET-MAD relaxed them, and then, with every mass set to 25 u, melted the middle of the stack at 5000 K, held it at 3200 K for 4.5 ps, cooled it to 1400 K in 9 ps and then to 100 K, and relaxed it. r²SCAN at 500 eV (PAW, Γ point, dipole correction) then relaxed it for up to 12 steps, towards 0.12 eV/Å. Atoms tagged 0 stayed where the potentials put them, and those tagged 2 moved as one body. The undoped stacks' and crystalline oxides' values were calculated beforehand in the DFT code, with the same PAW files. A threshold shift is the vacuum step of a blank, which is the same stack with a layer of HfO₂, less this stack's.", "check_against_measurements": "This method missed its check: for six elements, differences between mean shifts were 0.32 V off, where 0.25 was allowed and predicting no change gives 0.44. That supports a large change's direction, and not its size. The other quantities are unchecked. Measured with Al alone, in other stacks: +40 mV for each 10¹⁴/cm² (Suarez-Segovia et al., IEEE Electron Device Letters), and +0.12 V for 0.56 nm of its oxide (Zheng et al., IEEE Transactions on Electron Devices, 2022). No measured shift was compared for Ca.", "limits": "There is no silicon channel, gate metal or fixed charge, and the layer was put at the interface by hand. The potentials have no explicit long-range electrostatics. PET-MAD's energies favour large dipoles more than r²SCAN's do, so it probably exaggerates differences between layers. The slab's free faces can set its gap. The melt's height is fixed by an assumed volume for each oxide, which the added thickness mostly repeats.", "note": "This is one small glass. Its step scatters from glass to glass by 0.6 to 1.2 V, depending on the layer, so only the mean of many is a prediction. A state's shares are as the DFT code divides it among the atoms, and another division would give other shares.", "zero_of_the_shifts": "The blank only adds HfO₂ to HfO₂, which should shift nothing, yet its vacuum step lies 0.26 ± 0.05 V from that of the stack with no layer, for an unknown cause. So the zero of these shifts is unsure by about that much, and those from the blank were mostly more negative than the measured ones. This layer's mean shift is negative from the blank and positive from the stack with no layer, so the calculation doesn't show which way it moves a threshold.", "threshold_shift_of_all_cells_V": {"mean": -0.211, "standard_error": 0.076, "cells": 126, "mean_from_the_stack_with_no_layer": 0.06}, "r2SCAN": {"vacuum_step_hafnia_less_silica_eV": -1.276, "slab_gap_eV": 3.807, "highest_filled_state_shares": {"O": 0.94, "Si": 0.01, "Hf": 0.04, "Al": 0.0, "Ca": 0.0}, "lowest_empty_state_shares": {"O": 0.41, "Si": 0.0, "Hf": 0.59, "Al": 0.0, "Ca": 0.0}, "threshold_shift_V": -1.11, "largest_force_left_eV_per_angstrom": 0.293, "dopants": {"Al": {"effective_coordination_number": 4.32, "oxygen_bond_angstrom": 1.802, "share_of_its_oxygens_on_Si": 0.41, "share_of_its_oxygens_on_Hf": 0.59}, "Ca": {"effective_coordination_number": 5.29, "oxygen_bond_angstrom": 2.358, "share_of_its_oxygens_on_Si": 0.67, "share_of_its_oxygens_on_Hf": 0.42}}, "Si_O_Si_bridges": 42, "oxygens_on_one_Si": 12, "O_O_bonds": 0}, "structure_from_the_learned_potentials": {"cell_angstrom": [10.5, 10.5, 29.0], "elements": "O Si Si Si O O O Si O O O Si Si O Si O Si Si Si O Si O O Si O O O Si Si O O O O O Si O O Si O O Si O O O O Si O O Si O O O O Si O Si O O O Si Si O O Si O O O O O O O O Hf O O Hf O O O O Hf O O Hf Hf O Hf O O O Hf O Hf O O O O O Hf O Hf O O O Hf O O Hf O O Hf Hf O O Hf O O O O Hf Hf O O O O Hf O Hf O O Hf O O O Hf O O O Hf O Hf O O Hf O O Al O Ca Al O O Ca O Al O O Al O O O Al Al", "tags": "1110001111100100011011100101100111000101100000110010101100000111001000012121221112122112221111122121211122121111212222112211112222121122222211211111111111111111111", "positions_angstrom": [[3.028, 2.937, 12.533], [3.616, 4.258, 11.77], [6.442, 7.338, 9.454], [1.159, 3.825, 6.244], [6.919, 7.622, 6.26], [6.469, 1.469, 6.481], [10.491, 4.056, 10.154], [9.578, 3.517, 11.392], [5.91, 0.346, 13.618], [7.048, 0.671, 11.218], [0.431, 7.405, 11.342], [8.874, 3.632, 6.57], [10.361, 4.846, 8.745], [3.488, 1.059, 14.394], [3.841, 4.795, 6.048], [1.033, 4.197, 7.831], [7.846, 0.888, 7.159], [8.174, 1.227, 10.229], [4.123, 9.215, 10.255], [4.77, 3.497, 5.649], [7.149, 7.332, 12.33], [9.733, 0.759, 10.348], [2.297, 8.149, 12.913], [8.081, 8.376, 7.144], [1.217, 0.791, 8.481], [9.335, 4.858, 12.264], [1.856, 8.238, 7.662], [1.67, 8.388, 11.384], [0.469, 10.463, 9.701], [8.982, 2.022, 6.863], [10.392, 9.069, 9.113], [4.947, 4.628, 12.553], [2.509, 5.496, 12.108], [8.629, 7.202, 12.969], [2.26, 1.358, 7.378], [3.602, 4.779, 7.647], [3.718, 9.927, 8.871], [6.049, 10.293, 12.144], [2.317, 4.683, 5.456], [8.299, 2.811, 10.654], [2.996, 2.564, 14.134], [7.567, 8.204, 8.703], [1.594, 2.268, 6.229], [10.159, 4.002, 5.618], [4.715, 6.122, 5.726], [6.066, 3.047, 6.532], [6.272, 6.606, 13.443], [5.449, 8.42, 10.021], [0.318, 7.854, 8.137], [0.245, 6.421, 8.911], [2.97, 8.085, 10.482], [8.157, 9.908, 6.602], [1.417, 2.693, 14.519], [4.162, 3.597, 8.589], [10.142, 2.476, 12.531], [2.301, 6.512, 13.398], [7.372, 3.883, 6.008], [3.384, 2.216, 8.19], [7.768, 0.681, 8.744], [3.17, 9.232, 7.495], [5.41, 7.195, 6.736], [3.884, 3.975, 10.164], [7.049, 6.636, 10.796], [10.42, 2.261, 14.126], [5.585, 6.609, 8.251], [2.811, 0.039, 6.602], [4.526, 10.217, 11.468], [9.612, 7.793, 7.016], [8.996, 4.578, 7.892], [4.389, 8.449, 6.804], [5.712, 3.369, 8.104], [0.729, 6.405, 13.956], [4.136, 0.043, 23.116], [9.433, 3.136, 15.091], [5.608, 0.044, 21.731], [4.677, 10.339, 19.68], [2.844, 8.801, 23.488], [8.129, 7.043, 21.536], [6.002, 1.851, 16.109], [1.099, 8.69, 19.808], [9.849, 3.198, 19.637], [8.132, 3.544, 21.538], [6.778, 6.941, 17.97], [4.136, 3.544, 23.118], [6.72, 5.297, 22.022], [8.74, 8.999, 19.16], [0.1, 7.003, 16.267], [5.604, 7.045, 21.729], [0.037, 1.794, 23.539], [0.037, 8.795, 23.541], [4.637, 3.751, 19.569], [8.914, 5.674, 15.96], [6.928, 1.831, 18.109], [8.259, 0.509, 17.136], [3.785, 5.617, 18.955], [2.883, 0.045, 21.53], [5.284, 8.793, 23.544], [0.894, 1.925, 19.989], [9.388, 3.544, 23.119], [3.073, 0.506, 18.716], [1.47, 5.298, 22.017], [0.779, 5.138, 19.841], [3.784, 3.518, 15.172], [8.577, 4.111, 17.942], [1.474, 1.796, 22.015], [0.352, 7.047, 21.726], [3.928, 8.528, 18.886], [6.724, 1.794, 22.024], [8.369, 1.961, 19.455], [1.713, 7.129, 17.611], [5.193, 0.116, 15.445], [9.936, 7.685, 19.774], [5.608, 3.545, 21.732], [9.616, 6.587, 18.169], [1.472, 8.796, 22.014], [0.357, 0.046, 21.725], [0.035, 5.296, 23.541], [5.282, 5.295, 23.544], [5.642, 3.559, 17.856], [1.906, 5.103, 18.228], [9.386, 7.045, 23.118], [8.134, 0.038, 21.538], [5.548, 1.845, 19.844], [5.931, 0.054, 18.113], [2.894, 3.246, 18.515], [7.357, 9.041, 17.62], [2.881, 3.546, 21.534], [9.391, 0.042, 23.118], [8.095, 5.297, 23.492], [8.097, 1.796, 23.493], [9.942, 10.324, 16.326], [2.841, 5.3, 23.488], [0.356, 3.018, 17.84], [6.106, 5.216, 19.998], [6.722, 8.795, 22.022], [2.877, 7.054, 21.532], [0.356, 3.547, 21.726], [2.845, 1.797, 23.487], [4.133, 7.046, 23.117], [5.285, 1.794, 23.544], [2.321, 9.181, 17.715], [0.951, 0.374, 17.502], [8.095, 8.794, 23.494], [5.283, 7.006, 19.412], [0.938, 8.847, 15.919], [6.033, 4.789, 15.297], [10.093, 6.45, 12.504], [10.335, 0.667, 14.536], [7.914, 4.986, 14.126], [5.271, 3.459, 16.087], [6.169, 8.774, 19.964], [3.481, 6.332, 14.444], [2.07, 9.922, 14.337], [0.841, 5.068, 16.488], [8.109, 5.8, 17.556], [1.347, 9.97, 11.031], [9.026, 8.512, 16.445], [1.741, 1.759, 18.444], [6.34, 9.124, 15.925], [3.505, 9.641, 16.192], [6.762, 8.864, 12.21], [9.892, 4.006, 16.587], [5.017, 5.555, 14.047]]}, "structure_after_r2SCAN": {"cell_angstrom": [10.5, 10.5, 29.0], "elements": "O Si Si Si O O O Si O O O Si Si O Si O Si Si Si O Si O O Si O O O Si Si O O O O O Si O O Si O O Si O O O O Si O O Si O O O O Si O Si O O O Si Si O O Si O O O O O O O O Hf O O Hf O O O O Hf O O Hf Hf O Hf O O O Hf O Hf O O O O O Hf O Hf O O O Hf O O Hf O O Hf Hf O O Hf O O O O Hf Hf O O O O Hf O Hf O O Hf O O O Hf O O O Hf O Hf O O Hf O O Al O Ca Al O O Ca O Al O O Al O O O Al Al", "tags": "1110001111100100011011100101100111000101100000110010101100000111001000012121221112122112221111122121211122121111212222112211112222121122222211211111111111111111111", "positions_angstrom": [[2.751, 3.022, 12.38], [3.578, 4.285, 11.754], [6.44, 7.332, 9.449], [1.159, 3.825, 6.244], [6.919, 7.622, 6.26], [6.469, 1.469, 6.481], [10.541, 4.073, 10.137], [9.504, 3.555, 11.244], [5.92, 0.265, 13.618], [7.014, 0.822, 11.253], [0.364, 7.41, 11.256], [8.874, 3.632, 6.57], [10.361, 4.846, 8.745], [3.366, 0.979, 14.013], [3.841, 4.795, 6.048], [1.033, 4.197, 7.831], [7.846, 0.888, 7.159], [8.137, 1.258, 10.203], [4.107, 9.202, 10.252], [4.77, 3.497, 5.649], [7.166, 7.409, 12.277], [9.688, 0.777, 10.312], [2.168, 8.196, 12.884], [8.081, 8.376, 7.144], [1.217, 0.791, 8.481], [9.136, 4.875, 12.096], [1.856, 8.238, 7.662], [1.585, 8.414, 11.345], [0.434, 10.484, 9.686], [8.982, 2.022, 6.863], [10.392, 9.069, 9.113], [4.889, 4.521, 12.684], [2.597, 5.613, 12.019], [8.628, 7.301, 12.938], [2.26, 1.358, 7.378], [3.602, 4.779, 7.647], [3.718, 9.927, 8.871], [6.06, 10.321, 12.124], [2.317, 4.683, 5.456], [8.24, 2.876, 10.479], [2.712, 2.438, 13.905], [7.567, 8.204, 8.703], [1.594, 2.268, 6.229], [10.159, 4.002, 5.618], [4.715, 6.122, 5.726], [6.066, 3.047, 6.532], [6.172, 6.676, 13.281], [5.374, 8.308, 10.055], [0.318, 7.854, 8.137], [0.245, 6.421, 8.911], [2.902, 8.132, 10.472], [8.157, 9.908, 6.602], [1.142, 2.174, 14.339], [4.162, 3.597, 8.589], [10.079, 2.477, 12.286], [2.2, 6.563, 13.315], [7.372, 3.883, 6.008], [3.384, 2.216, 8.19], [7.768, 0.681, 8.744], [3.17, 9.232, 7.495], [5.41, 7.195, 6.736], [3.947, 4.0, 10.171], [7.089, 6.633, 10.774], [10.103, 2.035, 13.838], [5.585, 6.609, 8.251], [2.811, 0.039, 6.602], [4.555, 10.209, 11.428], [9.612, 7.793, 7.016], [8.996, 4.578, 7.892], [4.389, 8.449, 6.804], [5.712, 3.369, 8.104], [0.628, 6.312, 13.735], [3.441, -0.043, 22.608], [9.051, 2.91, 14.686], [4.913, -0.042, 21.223], [4.104, 10.273, 19.132], [2.148, 8.714, 22.98], [7.433, 6.956, 21.028], [5.667, 1.902, 15.671], [0.622, 8.682, 19.344], [9.23, 3.129, 19.191], [7.436, 3.457, 21.03], [6.104, 6.766, 17.467], [3.441, 3.457, 22.61], [6.025, 5.21, 21.514], [8.37, 8.605, 18.606], [-0.613, 6.866, 15.784], [4.908, 6.958, 21.221], [-0.658, 1.707, 23.031], [-0.659, 8.708, 23.033], [3.986, 3.642, 19.151], [8.373, 5.41, 15.275], [6.458, 1.827, 17.657], [7.689, 0.312, 16.767], [3.128, 5.504, 18.392], [2.188, -0.042, 21.022], [4.589, 8.706, 23.036], [0.238, 1.842, 19.49], [8.693, 3.457, 22.611], [2.431, 0.433, 18.303], [0.774, 5.212, 21.509], [0.103, 5.109, 19.354], [3.324, 3.475, 14.972], [7.769, 3.79, 17.237], [0.778, 1.709, 21.507], [-0.343, 6.96, 21.218], [3.316, 8.449, 18.42], [6.028, 1.707, 21.516], [7.859, 1.822, 19.036], [0.726, 7.047, 17.417], [4.805, 0.011, 15.292], [9.7, 7.316, 19.035], [4.913, 3.458, 21.224], [8.816, 6.181, 17.53], [0.777, 8.71, 21.506], [-0.338, -0.041, 21.217], [-0.661, 5.209, 23.033], [4.586, 5.209, 23.036], [5.028, 3.45, 17.508], [1.265, 4.906, 17.726], [8.691, 6.958, 22.61], [7.439, -0.049, 21.03], [5.024, 1.752, 19.397], [5.298, 0.05, 17.538], [2.262, 3.108, 18.082], [6.791, 8.876, 17.324], [2.186, 3.46, 21.026], [8.696, -0.045, 22.61], [7.399, 5.21, 22.984], [7.402, 1.71, 22.985], [9.312, 10.126, 15.852], [2.146, 5.214, 22.98], [-0.228, 3.065, 17.418], [5.4, 5.124, 19.524], [6.026, 8.708, 21.514], [2.181, 6.967, 21.024], [-0.34, 3.46, 21.218], [2.149, 1.71, 22.979], [3.438, 6.96, 22.609], [4.589, 1.707, 23.036], [1.652, 9.121, 17.362], [0.322, 0.344, 16.986], [7.399, 8.707, 22.986], [4.644, 6.887, 18.862], [0.381, 8.711, 15.56], [5.769, 4.861, 15.293], [9.975, 6.43, 12.367], [9.78, 0.45, 14.069], [7.378, 4.419, 13.541], [4.842, 3.437, 15.778], [5.628, 8.694, 19.358], [3.343, 6.403, 14.412], [1.635, 10.059, 14.15], [0.304, 4.968, 15.972], [7.235, 5.52, 16.738], [1.272, 10.008, 11.045], [8.388, 8.338, 15.952], [1.113, 1.664, 17.972], [5.689, 8.813, 15.662], [2.954, 9.66, 15.899], [6.875, 8.945, 12.037], [9.287, 3.948, 16.112], [4.905, 5.773, 14.002]]}, "run_times": ["melt and quench of 2 cells with the learned potential PET-MAD, 64 runs (163 atoms): 1,989 to 5,285 s each on 4 vCPUs (AMD EPYC, Intel Xeon).", "r²SCAN relaxation, 127 runs (163 atoms): 100 to 832 s each on 16 vCPUs (AMD EPYC, Intel Xeon).", "HSE06 single point, 4 runs (163 atoms): 403 to 799 s each on 16 vCPUs (AMD EPYC, Intel Xeon)."]}